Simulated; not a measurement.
{"material": "amorphous Al₀.₉La₀.₁O₁.₅ on InGaAs₂", "family": "amorphous insulators on silicon, germanium and other cubic channels", "design": {"channel": "InGaAs2", "host": "Al", "guest": "La", "share": 0.1, "nitrogen": 0}, "what": "one periodic stack of amorphous Al₀.₉La₀.₁O₁.₅ and InGaAs₂(001), with two interfaces", "formula": "Al59Ga24In24La7As40O111", "method": "A stack is periodic, with two abrupt interfaces on InGaAs₂(001), and has no native oxide, interlayer, hydrogen or fixed charge. Both of the channel's faces end in Ga and In. The insulator has just enough extra anions to take the electrons of the faces' cut bonds. The channel is an unstrained, ordered cell of eight atoms, and not a random alloy. The insulator was melted and quenched between the faces by the learned potential PET-MAD, with every mass set to 25 u, under restraints that keep the channel whole, its back bonds free of anions, the anions apart and the film unpolarised. Then r²SCAN relaxed it for up to about eight steps at one k-point, with the channel's inner planes held, and lined up the two sides by the potentials at their atoms. The insulator's edges are medians over 6 cells of the glass alone, which PET-MAD quenched and r²SCAN relaxed. They are from PBE0 with 1/ε∞ of exact exchange, in one snapshot of PET-MAD's zero-point and 300 K vibrations. The channel's edges are HSE06's at r²SCAN's lattice, with the valence edge raised as spin–orbit coupling raises r²SCAN's. The code is our DFT code, but for the channel's lattice and spin–orbit shift and the glass's ε∞, which are VASP's.", "check_against_measurements": {"summary": "This method failed its check, against internal photoemission from one group on 12 channels and photoemission from seven groups on silicon. Between channels, a change in the insulator's conduction edge over the channel's valence edge was 0.68 eV off (root mean square), where 0.5 was allowed and predicting no change gives 0.70. A change of insulator was 0.69 eV off for electrons, against 0.64, and 0.87 for holes, against 0.92. Without silica, both were about twice as far off as predicting no change. Against internal photoemission, the conduction edges of insulators other than silica lay 0.5 eV too low on silicon, on average, and 0.5 eV too high on germanium. Barriers for holes were 0.7 eV too high on average, and Al₂O₃'s and HfO₂'s on silicon 0.9 to 2.3 eV too high. Nine of the alloy channels weren't compared, SiGe among them. The channel's gap, which the barrier for electrons subtracts, is unchecked, as are the density, the permittivity and the bonds.", "properties": {}}, "caveats": ["The potential feels no long-range field, and it sets where the ions near the interface end up, and so the interface's dipole. Melting eight pairs again in r²SCAN moved their mean barriers by up to 0.7 eV, and the standard errors leave that out.", "A stack has a gap if r²SCAN gives it over 0.3 eV at its one k-point. The others are averaged in, and the mean is unsound if they are the majority.", "By our own rule, a cell is partly crystallised if its cations' strongest Bragg peak is over half a perfect crystal's. Glassy ones have 0.15 to 0.4 of it, and some lie between.", "The hybrid's gaps of these glasses can miss those of real films by about 2 eV either way. Silica's is 9.9 eV against a measured 8.9 (Afanas'ev and Stesmans, 2000)."], "against_photoemission": "This very pair wasn't compared. In the check's Al₂O₃ on InGaAs₂, the insulator's conduction edge over the channel's valence edge is 0.27 eV below one group's measured value, and the barrier for holes is 1.33 eV above what follows from that group's gap of the insulator. This design may miss by another amount.", "this_stack": {"electron_barrier_ev": 2.93, "hole_barrier_ev": 3.611, "r2scan_gap_at_one_k_point_ev": 1.521}, "mean_of_all_stacks": {"electron_barrier_ev": 2.907, "hole_barrier_ev": 3.636, "percent_with_a_gap": 100.0}, "partly_crystallised": false, "strongest_bragg_peak_of_the_cations": 0.198, "mean_atom_of_the_channel_faces": {"bonds_to_insulator_anions": 2.312, "bonds_to_insulator_cations": 0.375, "bonds_along_the_face": 0.0, "share_with_under_four_bonds": 0.0}, "largest_force_left_ev_angstrom": 1.446, "quench_ps": 13.8, "structure_from_learned_potential": {"lattice_angstrom": [[11.782, 0.0, 0.0], [0.0, 11.782, 0.0], [0.0, 0.0, 32.31]], "sites_fractional": [["Ga", 0.0404, 0.9919, 0.461], ["In", 0.223, 0.2517, 0.4513], ["Ga", 0.9924, 0.5103, 0.4448], ["In", 0.2219, 0.7175, 0.4572], ["Ga", 0.5434, 0.0523, 0.465], ["In", 0.784, 0.2712, 0.4639], ["Ga", 0.5222, 0.5546, 0.4576], ["In", 0.7776, 0.8036, 0.4443], ["As", 0.1105, 0.3826, 0.403], ["As", 0.3947, 0.1419, 0.4179], ["As", 0.1301, 0.8712, 0.4098], ["As", 0.3869, 0.6386, 0.4098], ["As", 0.6229, 0.389, 0.4205], ["As", 0.9054, 0.1357, 0.4147], ["As", 0.6095, 0.905, 0.4101], ["As", 0.885, 0.6448, 0.4054], ["Ga", 0.9973, 0.2488, 0.3626], ["In", 0.2654, 0.0095, 0.3672], ["Ga", 0.0079, 0.7585, 0.362], ["In", 0.2586, 0.5071, 0.3634], ["Ga", 0.5086, 0.2618, 0.3691], ["In", 0.7625, 0.02, 0.3668], ["Ga", 0.5048, 0.7631, 0.365], ["In", 0.7472, 0.5012, 0.3665], ["As", 0.1151, 0.125, 0.3191], ["As", 0.385, 0.375, 0.3191], ["As", 0.1151, 0.625, 0.3191], ["As", 0.385, 0.875, 0.3191], ["As", 0.6151, 0.125, 0.3191], ["As", 0.885, 0.375, 0.3191], ["As", 0.6151, 0.625, 0.3191], ["As", 0.885, 0.875, 0.3191], ["Ga", 0.0, 0.0, 0.2735], ["In", 0.25, 0.25, 0.2735], ["Ga", 0.0, 0.5, 0.2735], ["In", 0.25, 0.75, 0.2735], ["Ga", 0.5, 0.0, 0.2735], ["In", 0.75, 0.25, 0.2735], ["Ga", 0.5, 0.5, 0.2735], ["In", 0.75, 0.75, 0.2735], ["As", 0.1151, 0.375, 0.2279], ["As", 0.385, 0.125, 0.2279], ["As", 0.1151, 0.875, 0.2279], ["As", 0.385, 0.625, 0.2279], ["As", 0.6151, 0.375, 0.2279], ["As", 0.885, 0.125, 0.2279], ["As", 0.6151, 0.875, 0.2279], ["As", 0.885, 0.625, 0.2279], ["Ga", 0.0, 0.25, 0.1823], ["In", 0.25, 0.0, 0.1823], ["Ga", 0.0, 0.75, 0.1823], ["In", 0.25, 0.5, 0.1823], ["Ga", 0.5, 0.25, 0.1823], ["In", 0.75, 0.0, 0.1823], ["Ga", 0.5, 0.75, 0.1823], ["In", 0.75, 0.5, 0.1823], ["As", 0.1151, 0.125, 0.1367], ["As", 0.385, 0.375, 0.1367], ["As", 0.1151, 0.625, 0.1367], ["As", 0.385, 0.875, 0.1367], ["As", 0.6151, 0.125, 0.1367], ["As", 0.885, 0.375, 0.1367], ["As", 0.6151, 0.625, 0.1367], ["As", 0.885, 0.875, 0.1367], ["Ga", 0.0005, 0.0053, 0.0905], ["In", 0.2485, 0.2507, 0.0889], ["Ga", 0.9969, 0.505, 0.0901], ["In", 0.2407, 0.7546, 0.0919], ["Ga", 0.4989, 0.0047, 0.095], ["In", 0.755, 0.2489, 0.0889], ["Ga", 0.4964, 0.4984, 0.0937], ["In", 0.757, 0.7445, 0.0928], ["As", 0.102, 0.3728, 0.0444], ["As", 0.3949, 0.123, 0.0462], ["As", 0.1226, 0.8885, 0.0434], ["As", 0.3637, 0.6089, 0.051], ["As", 0.6185, 0.3877, 0.0484], ["As", 0.8843, 0.1161, 0.0412], ["As", 0.6171, 0.8784, 0.0557], ["As", 0.8935, 0.639, 0.0425], ["Ga", 0.023, 0.221, 0.9978], ["In", 0.2896, 0.9726, 0.9961], ["Ga", 0.9815, 0.7972, 0.9984], ["In", 0.2453, 0.4816, 0.9991], ["Ga", 0.5401, 0.2352, 0.0069], ["In", 0.7379, 0.9836, 0.0004], ["Ga", 0.4937, 0.7426, 0.0227], ["In", 0.7537, 0.5107, 0.0025], ["O", 0.5418, 0.4754, 0.5716], ["O", 0.4289, 0.5638, 0.671], ["Al", 0.8314, 0.5591, 0.9087], ["O", 0.5217, 0.3751, 0.712], ["La", 0.3563, 0.3771, 0.7631], ["O", 0.0579, 0.487, 0.6452], ["O", 0.44, 0.6895, 0.8394], ["O", 0.8314, 0.3631, 0.9838], ["O", 0.7773, 0.4661, 0.5683], ["O", 0.7006, 0.1597, 0.8205], ["O", 0.6415, 0.0745, 0.5947], ["O", 0.6328, 0.3455, 0.6261], ["O", 0.8875, 0.2566, 0.8314], ["Al", 0.2879, 0.3027, 0.6503], ["Al", 0.8518, 0.3325, 0.6602], ["O", 0.948, 0.5908, 0.9374], ["O", 0.8643, 0.8716, 0.9722], ["O", 0.1156, 0.5727, 0.4763], ["O", 0.1025, 0.1533, 0.7464], ["O", 0.7068, 0.6785, 0.5564], ["La", 0.1281, 0.6517, 0.7708], ["Al", 0.7991, 0.226, 0.7861], ["O", 0.889, 0.0625, 0.609], ["Al", 0.9789, 0.0569, 0.7415], ["Al", 0.8618, 0.649, 0.8217], ["O", 0.136, 0.1181, 0.4769], ["O", 0.0319, 0.4579, 0.5524], ["O", 0.366, 0.3578, 0.8825], ["Al", 0.7291, 0.1197, 0.706], ["O", 0.1646, 0.1495, 0.9917], ["O", 0.6606, 0.1496, 0.4804], ["Al", 0.5742, 0.6037, 0.9426], ["Al", 0.3976, 0.4989, 0.5554], ["O", 0.4217, 0.5686, 0.5058], ["O", 0.9731, 0.8726, 0.6523], ["Al", 0.9777, 0.0067, 0.8511], ["Al", 0.1467, 0.4771, 0.5161], ["O", 0.1971, 0.537, 0.9423], ["Al", 0.5783, 0.2832, 0.6746], ["O", 0.3306, 0.3388, 0.9709], ["Al", 0.5555, 0.135, 0.8253], ["O", 0.2092, 0.2063, 0.9126], ["Al", 0.2742, 0.8918, 0.754], ["O", 0.8535, 0.2788, 0.6088], ["Al", 0.2437, 0.0776, 0.6119], ["Al", 0.8947, 0.8722, 0.7782], ["O", 0.2127, 0.1696, 0.6535], ["O", 0.9111, 0.8272, 0.5581], ["O", 0.5747, 0.1328, 0.7059], ["Al", 0.123, 0.0976, 0.532], ["Al", 0.5132, 0.7897, 0.8676], ["O", 0.1429, 0.8505, 0.734], ["O", 0.24, 0.5215, 0.5553], ["O", 0.2109, 0.3455, 0.6961], ["O", 0.8981, 0.4363, 0.4814], ["O", 0.7393, 0.2528, 0.6833], ["O", 0.7583, 0.6399, 0.7833], ["Al", 0.0766, 0.2484, 0.8955], ["O", 0.7089, 0.5429, 0.9385], ["Al", 0.2337, 0.1381, 0.7745], ["O", 0.8274, 0.2821, 0.5332], ["O", 0.4607, 0.8014, 0.6438], ["Al", 0.8938, 0.1697, 0.5675], ["O", 0.1189, 0.0022, 0.6037], ["Al", 0.1045, 0.2012, 0.6928], ["O", 0.6406, 0.1326, 0.9812], ["O", 0.4564, 0.5244, 0.929], ["O", 0.0545, 0.4926, 0.7387], ["O", 0.0828, 0.767, 0.9552], ["Al", 0.4296, 0.0433, 0.9013], ["O", 0.014, 0.0815, 0.6845], ["O", 0.1461, 0.6936, 0.8852], ["O", 0.4217, 0.8425, 0.9832], ["O", 0.6273, 0.6208, 0.6295], ["La", 0.2928, 0.5542, 0.871], ["O", 0.7244, 0.8546, 0.5061], ["O", 0.0731, 0.1129, 0.8663], ["Al", 0.4574, 0.0706, 0.7346], ["O", 0.8043, 0.0633, 0.5382], ["O", 0.5353, 0.0259, 0.7842], ["O", 0.7721, 0.7498, 0.6977], ["O", 0.0757, 0.9588, 0.5202], ["O", 0.6541, 0.5923, 0.7126], ["Al", 0.1293, 0.4965, 0.5958], ["O", 0.4575, 0.5542, 0.7594], ["Al", 0.8523, 0.3223, 0.9346], ["Al", 0.6359, 0.7401, 0.5141], ["O", 0.9319, 0.5172, 0.8169], ["Al", 0.5132, 0.3275, 0.5908], ["Al", 0.0035, 0.0141, 0.6369], ["O", 0.0317, 0.1908, 0.5542], ["O", 0.7548, 0.3494, 0.7669], ["O", 0.5544, 0.7733, 0.7661], ["O", 0.5367, 0.2914, 0.9474], ["Al", 0.6887, 0.7205, 0.7454], ["Al", 0.4363, 0.6845, 0.784], ["La", 0.8449, 0.4914, 0.7453], ["Al", 0.6121, 0.8941, 0.7927], ["O", 0.2511, 0.1433, 0.5615], ["O", 0.4039, 0.6412, 0.5836], ["O", 0.9831, 0.2457, 0.9386], ["Al", 0.5197, 0.5244, 0.7107], ["O", 0.6138, 0.2589, 0.5557], ["O", 0.3387, 0.098, 0.8635], ["Al", 0.894, 0.4199, 0.5356], ["O", 0.6372, 0.6518, 0.4714], ["Al", 0.6625, 0.5545, 0.5819], ["La", 0.1179, 0.8185, 0.5708], ["O", 0.9638, 0.9975, 0.797], ["O", 0.9962, 0.8816, 0.8788], ["Al", 0.2053, 0.0701, 0.8871], ["O", 0.3513, 0.173, 0.7411], ["Al", 0.5238, 0.8533, 0.9443], ["O", 0.7634, 0.999, 0.6752], ["Al", 0.4733, 0.6554, 0.6335], ["Al", 0.0822, 0.4253, 0.6933], ["Al", 0.7426, 0.618, 0.6657], ["O", 0.9536, 0.7503, 0.7994], ["O", 0.5034, 0.7901, 0.5289], ["O", 0.988, 0.3064, 0.6868], ["O", 0.2546, 0.5279, 0.8036], ["Al", 0.6508, 0.1196, 0.5367], ["O", 0.6219, 0.8677, 0.8452], ["O", 0.8425, 0.0348, 0.8716], ["O", 0.8546, 0.4181, 0.8914], ["O", 0.4341, 0.2809, 0.639], ["O", 0.3909, 0.3455, 0.558], ["O", 0.0328, 0.6832, 0.6905], ["La", 0.7937, 0.8538, 0.9032], ["O", 0.6482, 0.9309, 0.9455], ["O", 0.7457, 0.8684, 0.7708], ["O", 0.2556, 0.9999, 0.789], ["O", 0.3612, 0.9956, 0.6233], ["O", 0.2437, 0.2533, 0.8094], ["O", 0.7235, 0.8661, 0.6092], ["Al", 0.3501, 0.8877, 0.6625], ["Al", 0.389, 0.7006, 0.5328], ["Al", 0.8514, 0.9257, 0.5217], ["O", 0.9293, 0.9147, 0.7281], ["Al", 0.4277, 0.3808, 0.9311], ["O", 0.8357, 0.127, 0.7465], ["O", 0.569, 0.7317, 0.9141], ["Al", 0.8058, 0.7591, 0.5873], ["O", 0.214, 0.8331, 0.6534], ["La", 0.5195, 0.9231, 0.5847], ["Al", 0.7297, 0.3249, 0.5821], ["O", 0.8117, 0.6671, 0.8718], ["O", 0.9038, 0.9165, 0.4706], ["O", 0.3772, 0.9463, 0.7144], ["O", 0.853, 0.6645, 0.6267], ["O", 0.0752, 0.3711, 0.868], ["O", 0.7529, 0.2256, 0.9102], ["O", 0.5289, 0.0314, 0.5222], ["Al", 0.7948, 0.1693, 0.8628], ["Al", 0.1141, 0.8311, 0.9056], ["O", 0.5913, 0.6556, 0.9925], ["O", 0.2603, 0.7609, 0.5186], ["O", 0.3722, 0.0896, 0.9491], ["O", 0.2056, 0.9444, 0.9135], ["O", 0.4699, 0.2499, 0.8164], ["Al", 0.2732, 0.2036, 0.9614], ["Al", 0.9439, 0.3965, 0.8473], ["Al", 0.8476, 0.8732, 0.6857], ["Al", 0.2528, 0.2943, 0.5585], ["Al", 0.3474, 0.2459, 0.848], ["Al", 0.9926, 0.6243, 0.6431], ["O", 0.4461, 0.8976, 0.8992], ["O", 0.082, 0.6463, 0.5995], ["O", 0.5557, 0.1147, 0.8846], ["O", 0.313, 0.7563, 0.7708], ["Al", 0.6219, 0.1798, 0.9299], ["O", 0.2021, 0.3392, 0.5087], ["Al", 0.0947, 0.8167, 0.685], ["O", 0.8234, 0.4814, 0.6705], ["Al", 0.0864, 0.6284, 0.9317], ["Al", 0.7536, 0.0081, 0.6192], ["O", 0.2111, 0.3607, 0.6068]]}, "structure_after_r2scan": {"lattice_angstrom": [[11.782, 0.0, 0.0], [0.0, 11.782, 0.0], [0.0, 0.0, 32.31]], "sites_fractional": [["Ga", 0.0172, 0.9912, 0.4572], ["In", 0.2109, 0.2359, 0.4524], ["Ga", 0.9815, 0.5026, 0.4442], ["In", 0.21, 0.7097, 0.4567], ["Ga", 0.5327, 0.0409, 0.4624], ["In", 0.7694, 0.2626, 0.4628], ["Ga", 0.5111, 0.5483, 0.4569], ["In", 0.7616, 0.7887, 0.4446], ["As", 0.106, 0.3757, 0.4042], ["As", 0.3874, 0.138, 0.4171], ["As", 0.1216, 0.8674, 0.41], ["As", 0.379, 0.6376, 0.4094], ["As", 0.6134, 0.3841, 0.4197], ["As", 0.8965, 0.1345, 0.4135], ["As", 0.6018, 0.8969, 0.4087], ["As", 0.8787, 0.6391, 0.4048], ["Ga", 0.9949, 0.2466, 0.3621], ["In", 0.2598, 0.0039, 0.3676], ["Ga", 0.004, 0.7544, 0.3622], ["In", 0.2534, 0.5016, 0.3641], ["Ga", 0.5039, 0.2579, 0.3683], ["In", 0.7569, 0.0122, 0.3668], ["Ga", 0.5005, 0.7578, 0.3642], ["In", 0.7426, 0.4958, 0.3663], ["As", 0.1151, 0.125, 0.3191], ["As", 0.385, 0.375, 0.3191], ["As", 0.1151, 0.625, 0.3191], ["As", 0.385, 0.875, 0.3191], ["As", 0.6151, 0.125, 0.3191], ["As", 0.885, 0.375, 0.3191], ["As", 0.6151, 0.625, 0.3191], ["As", 0.885, 0.875, 0.3191], ["Ga", 0.0, 0.0, 0.2735], ["In", 0.25, 0.25, 0.2735], ["Ga", 0.0, 0.5, 0.2735], ["In", 0.25, 0.75, 0.2735], ["Ga", 0.5, 0.0, 0.2735], ["In", 0.75, 0.25, 0.2735], ["Ga", 0.5, 0.5, 0.2735], ["In", 0.75, 0.75, 0.2735], ["As", 0.1151, 0.375, 0.2279], ["As", 0.385, 0.125, 0.2279], ["As", 0.1151, 0.875, 0.2279], ["As", 0.385, 0.625, 0.2279], ["As", 0.6151, 0.375, 0.2279], ["As", 0.885, 0.125, 0.2279], ["As", 0.6151, 0.875, 0.2279], ["As", 0.885, 0.625, 0.2279], ["Ga", 0.0, 0.25, 0.1823], ["In", 0.25, 0.0, 0.1823], ["Ga", 0.0, 0.75, 0.1823], ["In", 0.25, 0.5, 0.1823], ["Ga", 0.5, 0.25, 0.1823], ["In", 0.75, 0.0, 0.1823], ["Ga", 0.5, 0.75, 0.1823], ["In", 0.75, 0.5, 0.1823], ["As", 0.1151, 0.125, 0.1367], ["As", 0.385, 0.375, 0.1367], ["As", 0.1151, 0.625, 0.1367], ["As", 0.385, 0.875, 0.1367], ["As", 0.6151, 0.125, 0.1367], ["As", 0.885, 0.375, 0.1367], ["As", 0.6151, 0.625, 0.1367], ["As", 0.885, 0.875, 0.1367], ["Ga", 0.0014, 0.0019, 0.0894], ["In", 0.2465, 0.2524, 0.0895], ["Ga", 0.0029, 0.5006, 0.0898], ["In", 0.2433, 0.7495, 0.0909], ["Ga", 0.5007, 0.0033, 0.0949], ["In", 0.7581, 0.2433, 0.0886], ["Ga", 0.502, 0.4951, 0.0927], ["In", 0.7619, 0.7385, 0.0925], ["As", 0.0982, 0.3627, 0.0432], ["As", 0.3956, 0.1284, 0.0481], ["As", 0.1226, 0.8839, 0.0419], ["As", 0.3632, 0.5972, 0.0494], ["As", 0.628, 0.3856, 0.0453], ["As", 0.8809, 0.1061, 0.0399], ["As", 0.6165, 0.8707, 0.0573], ["As", 0.9028, 0.6347, 0.0416], ["Ga", 0.0067, 0.2153, 0.9916], ["In", 0.2939, 0.9782, 0.0017], ["Ga", 0.9855, 0.794, 0.9938], ["In", 0.2434, 0.4654, 0.9965], ["Ga", 0.5403, 0.2308, 0.007], ["In", 0.7329, 0.9686, 0.9993], ["Ga", 0.4802, 0.747, 0.0249], ["In", 0.7935, 0.4811, 0.0008], ["O", 0.5241, 0.4574, 0.5688], ["O", 0.4034, 0.5525, 0.6694], ["Al", 0.8252, 0.5367, 0.9084], ["O", 0.4946, 0.3589, 0.7097], ["La", 0.3617, 0.3524, 0.7707], ["O", 0.0359, 0.4711, 0.6449], ["O", 0.4248, 0.6763, 0.8376], ["O", 0.8634, 0.3297, 0.9797], ["O", 0.7566, 0.4519, 0.5666], ["O", 0.6667, 0.1216, 0.8213], ["O", 0.6279, 0.048, 0.5912], ["O", 0.6095, 0.3269, 0.6238], ["O", 0.8514, 0.2296, 0.8292], ["Al", 0.2638, 0.2862, 0.6501], ["Al", 0.8264, 0.3117, 0.6581], ["O", 0.9404, 0.5617, 0.9396], ["O", 0.8615, 0.8612, 0.9706], ["O", 0.1023, 0.5668, 0.4769], ["O", 0.0772, 0.1324, 0.7459], ["O", 0.69, 0.6673, 0.5581], ["La", 0.1024, 0.6209, 0.768], ["Al", 0.7585, 0.1936, 0.7859], ["O", 0.8753, 0.0494, 0.6077], ["Al", 0.9537, 0.0303, 0.7382], ["Al", 0.8371, 0.6215, 0.8187], ["O", 0.1278, 0.0989, 0.4784], ["O", 0.0129, 0.4484, 0.5521], ["O", 0.3646, 0.353, 0.8805], ["Al", 0.7021, 0.1033, 0.7044], ["O", 0.1485, 0.1477, 0.9832], ["O", 0.6506, 0.1361, 0.4781], ["Al", 0.5766, 0.5937, 0.9405], ["Al", 0.3795, 0.4843, 0.5535], ["O", 0.4051, 0.5571, 0.5044], ["O", 0.9546, 0.8517, 0.6482], ["Al", 0.9592, 0.9795, 0.8453], ["Al", 0.1286, 0.4666, 0.5157], ["O", 0.1933, 0.53, 0.9413], ["Al", 0.5524, 0.2667, 0.6721], ["O", 0.317, 0.3219, 0.9645], ["Al", 0.5173, 0.101, 0.8292], ["O", 0.2173, 0.1882, 0.8968], ["Al", 0.2459, 0.8782, 0.7573], ["O", 0.8273, 0.2605, 0.6068], ["Al", 0.2235, 0.0625, 0.6108], ["Al", 0.8718, 0.8422, 0.7715], ["O", 0.1915, 0.1515, 0.6524], ["O", 0.8995, 0.8018, 0.5562], ["O", 0.547, 0.1156, 0.7034], ["Al", 0.0978, 0.0841, 0.5329], ["Al", 0.5037, 0.7729, 0.8665], ["O", 0.1137, 0.8493, 0.737], ["O", 0.2223, 0.5074, 0.5552], ["O", 0.1804, 0.324, 0.6952], ["O", 0.8857, 0.4275, 0.4803], ["O", 0.7128, 0.2362, 0.6819], ["O", 0.7266, 0.6151, 0.7828], ["Al", 0.0728, 0.2103, 0.884], ["O", 0.7105, 0.5294, 0.9438], ["Al", 0.2056, 0.1263, 0.7747], ["O", 0.8093, 0.2709, 0.531], ["O", 0.4376, 0.7887, 0.6435], ["Al", 0.8767, 0.1578, 0.5659], ["O", 0.1007, 0.9864, 0.5995], ["Al", 0.0829, 0.1814, 0.6919], ["O", 0.6334, 0.1189, 0.9835], ["O", 0.4583, 0.5112, 0.9314], ["O", 0.0131, 0.4703, 0.7367], ["O", 0.0739, 0.7552, 0.9477], ["Al", 0.416, 0.0093, 0.9039], ["O", 0.9995, 0.0562, 0.6829], ["O", 0.1201, 0.6602, 0.8792], ["O", 0.4169, 0.853, 0.9873], ["O", 0.6063, 0.6022, 0.6288], ["La", 0.2846, 0.5435, 0.8692], ["O", 0.7203, 0.8424, 0.5072], ["O", 0.0672, 0.0783, 0.8557], ["Al", 0.4328, 0.0545, 0.7335], ["O", 0.7935, 0.0502, 0.5363], ["O", 0.5044, 0.0064, 0.7811], ["O", 0.749, 0.7267, 0.696], ["O", 0.0214, 0.9576, 0.5206], ["O", 0.6297, 0.5702, 0.7111], ["Al", 0.1105, 0.4814, 0.5959], ["O", 0.4361, 0.5397, 0.758], ["Al", 0.8532, 0.2888, 0.9286], ["Al", 0.6264, 0.7329, 0.5151], ["O", 0.8973, 0.4854, 0.8132], ["Al", 0.4915, 0.3092, 0.5882], ["Al", 0.9877, 0.9934, 0.6345], ["O", 0.0151, 0.1868, 0.5543], ["O", 0.7028, 0.3137, 0.7673], ["O", 0.5294, 0.7564, 0.7623], ["O", 0.5314, 0.2773, 0.9478], ["Al", 0.665, 0.6996, 0.7436], ["Al", 0.4132, 0.6708, 0.7823], ["La", 0.7984, 0.4547, 0.7457], ["Al", 0.5878, 0.8784, 0.7883], ["O", 0.2312, 0.1285, 0.5607], ["O", 0.3897, 0.6269, 0.5821], ["O", 0.9802, 0.2091, 0.9282], ["Al", 0.4922, 0.5085, 0.7086], ["O", 0.594, 0.2372, 0.5541], ["O", 0.3563, 0.0655, 0.8576], ["Al", 0.8762, 0.4086, 0.5343], ["O", 0.6262, 0.6441, 0.4723], ["Al", 0.6418, 0.5402, 0.5805], ["La", 0.0974, 0.799, 0.5691], ["O", 0.9392, 0.9667, 0.7916], ["O", 0.9767, 0.853, 0.8721], ["Al", 0.209, 0.019, 0.8557], ["O", 0.3251, 0.1536, 0.7425], ["Al", 0.5261, 0.8197, 0.9483], ["O", 0.74, 0.9874, 0.6733], ["Al", 0.4535, 0.643, 0.6325], ["Al", 0.0507, 0.4027, 0.6922], ["Al", 0.7229, 0.5955, 0.6648], ["O", 0.9282, 0.7189, 0.7933], ["O", 0.4909, 0.7777, 0.5292], ["O", 0.9618, 0.2811, 0.6837], ["O", 0.2405, 0.506, 0.8031], ["Al", 0.6399, 0.1002, 0.5337], ["O", 0.5934, 0.8655, 0.8412], ["O", 0.8289, 0.0095, 0.8688], ["O", 0.8396, 0.3957, 0.8903], ["O", 0.4104, 0.2634, 0.6372], ["O", 0.3693, 0.3305, 0.5564], ["O", 0.0227, 0.6693, 0.6921], ["La", 0.7814, 0.8327, 0.902], ["O", 0.6431, 0.9124, 0.9454], ["O", 0.7218, 0.843, 0.768], ["O", 0.2221, 0.987, 0.7972], ["O", 0.3392, 0.9802, 0.6236], ["O", 0.2273, 0.2265, 0.8133], ["O", 0.7324, 0.8448, 0.6173], ["Al", 0.3257, 0.873, 0.6636], ["Al", 0.3759, 0.6882, 0.5317], ["Al", 0.8567, 0.9149, 0.5197], ["O", 0.9012, 0.8885, 0.7211], ["Al", 0.4252, 0.3689, 0.9297], ["O", 0.8084, 0.1042, 0.7449], ["O", 0.5853, 0.7099, 0.9056], ["Al", 0.7972, 0.7386, 0.5877], ["O", 0.1876, 0.8259, 0.6563], ["La", 0.4926, 0.9145, 0.5832], ["Al", 0.7073, 0.3102, 0.5791], ["O", 0.8066, 0.6422, 0.8709], ["O", 0.8861, 0.9053, 0.465], ["O", 0.3472, 0.9318, 0.7164], ["O", 0.8395, 0.641, 0.627], ["O", 0.0507, 0.3362, 0.8596], ["O", 0.7413, 0.1985, 0.9102], ["O", 0.5167, 0.0152, 0.519], ["Al", 0.7654, 0.1374, 0.8617], ["Al", 0.101, 0.8047, 0.8948], ["O", 0.5629, 0.6946, 0.9802], ["O", 0.2474, 0.7531, 0.5187], ["O", 0.3523, 0.071, 0.9476], ["O", 0.206, 0.9039, 0.8877], ["O", 0.4517, 0.2314, 0.8201], ["Al", 0.2558, 0.1892, 0.9503], ["Al", 0.9169, 0.366, 0.8436], ["Al", 0.8151, 0.8504, 0.6766], ["Al", 0.2301, 0.2801, 0.5576], ["Al", 0.3266, 0.2268, 0.8543], ["Al", 0.9807, 0.612, 0.6447], ["O", 0.4386, 0.8637, 0.9045], ["O", 0.0705, 0.6328, 0.6011], ["O", 0.5429, 0.0877, 0.8897], ["O", 0.2863, 0.742, 0.7719], ["Al", 0.6099, 0.1578, 0.9317], ["O", 0.1815, 0.3278, 0.5081], ["Al", 0.0663, 0.8104, 0.6878], ["O", 0.7976, 0.4579, 0.6702], ["Al", 0.0747, 0.6101, 0.9296], ["Al", 0.7413, 0.9933, 0.6176], ["O", 0.19, 0.3453, 0.6063]]}, "definitions": "The barrier for holes is the channel's valence edge less the insulator's, and that for electrons is the insulator's conduction edge less the channel's. By our own rule, the glass's valence edge passes over one filled level for every 20 anions, which in oxides usually puts it 0.2 to 0.7 eV under the highest, and with nitrogen can put it further. Its conduction edge passes over up to as many empty levels that are spread over fewer than ten atoms.", "run_times": ["r²SCAN and HSE06 on the channel's crystal in our DFT code (8 atoms): 279 s on 16 vCPUs (AMD EPYC).", "melt, quench and vibrations of the glass with PET-MAD, 6 runs (120 atoms): 2,777 to 2,895 s each on 4 vCPUs (AMD EPYC).", "r²SCAN relaxation of the glass in our DFT code, 6 runs (120 atoms): 106 to 367 s each on 16 vCPUs (AMD EPYC, Intel Xeon).", "levels of the glass in our DFT code, once with HSE06 and twice with dielectric-dependent PBE0, 6 runs (120 atoms): 172 to 497 s each on 16 vCPUs (AMD EPYC, Intel Xeon).", "melt and quench of the insulator on the channel with PET-MAD, 10 runs (265 atoms): 664 to 1,689 s each on 16 vCPUs (AMD EPYC, Intel Xeon).", "r²SCAN relaxation of the stack in our DFT code, 10 runs (265 atoms): 257 to 719 s each on 16 vCPUs (AMD EPYC, Intel Xeon)."]}